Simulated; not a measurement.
{"formula": "Ca2H2Te", "space_group": "I4/mmm", "property": "effective masses", "method": {"name": "r²SCAN without spin–orbit coupling or phonons, as the bare bands' conductivity masses, averaged over each edge's carriers at 300 K", "program": "The DFT code and BoltzTraP2 26.3.1", "known_error": "In our tests against HSE06 with spin–orbit coupling, r²SCAN's mean masses were 8% off for the electrons of 12 semiconductors and 13% off for the holes of nine, which were mostly too light."}, "notes": ["A carrier's mass is the harmonic mean over directions.", "The distance to the next band is the least at one k-point, among the states within 0.1 eV of the edge.", "Spin–orbit coupling on its heavy atoms can change the masses markedly.", "Values are capped at 50 mₑ. A heavier mass is only rough, and the interpolation's noise can make it far too light.", "Coordinates of k are in the reciprocal axes of the conventional cell.", "The remaining notes are on the crystal's structure and ground state.", "The gap in r²SCAN is typically 20 to 30% too narrow, by our tests."], "structure": {"cell": {"a": 3.957, "c": 12.105}, "sites": [["Ca", "4e", 0, 0, 0.3501], ["H", "4d", 0, 0.5, 0.25], ["Te", "2a", 0, 0, 0]], "relaxed_in": "r²SCAN", "starting_structure": "a calculated one from the Alexandria database"}, "values": {"electron_mass_mₑ": 0.44, "electron_masses_by_direction_mₑ": {"in the ab plane": 0.44, "along c": 0.45}, "electron_density_of_states_mass_mₑ": 0.7, "effective_density_of_conduction_states_at_300_K_per_cm3": 1.5e+19, "conduction_bottom_at": "zone-boundary point k = (0.5, 0.5, 0)", "distance_to_the_next_conduction_band_eV": 1.25, "hole_mass_mₑ": 0.54, "hole_masses_by_direction_mₑ": {"in the ab plane": 0.36, "along c": "over 50"}, "hole_density_of_states_mass_mₑ": 4.4, "effective_density_of_valence_states_at_300_K_per_cm3": 2.3e+20, "valence_top_at": "near k = (0.54, 0, 0.02)", "distance_to_the_next_valence_band_eV": 0.95}, "ground_state": {"method": "r²SCAN", "program": "dft", "energy_above_hull_meV_per_atom": 20, "magnetic_order": "none"}, "notes_on_the_results": {"notes": ["Holes, whose edge lies at a point near k = (0.54, 0, 0.02): 0.36 mₑ in the ab plane and 51 along c, with a harmonic mean of 0.54. Their density-of-states mass, with all bands and valleys, is 4.40 mₑ. At the edge's own wavevector, the next band lies 1.41 eV lower. Among the states within 0.1 eV of the edge, that vertical distance falls to about 0.95 eV."]}, "run_times": {"this_property": ["r²SCAN single point with band energies, 7 runs (5 atoms, 100 k-points): from 3 s (bands at 1 k-point) to 13 s (bands at 250 k-points) on 4 vCPUs (Intel Xeon), summing to 51 s.", "BoltzTraP2, band interpolation and Boltzmann transport (5 atoms, 3 bands, 771 irreducible k-points): 30 s on 4 vCPUs (Intel Xeon).", "Together these used 5.4 vCPU-minutes."]}}